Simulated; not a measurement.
{"formula": "YZnPO", "space_group": "R-3m", "property": "point defect", "of": {"defect": "V on Zn's site"}, "method": {"name": "r²SCAN supercell at one k-point, searched from several starting structures in PBEsol, relaxed in VASP, given its energies by single points in our DFT code, corrected for its size, and set against HSE06's band edges", "program": "VASP 6.6.1 for the supercells' structures, with our DFT code for their energies, our DFT code for the band edges and the permittivity, and pydefect 0.10.1 for the correction", "known_error": "Twenty-nine levels of Ti to Cu, nearly all in tetrahedral semiconductors, were 0.2 eV from measured ones on average, but both in gaps of over 3.5 eV were 0.8 too high; formation energies were 0.5 eV off for Schottky and Frenkel pairs, nearly all in halides, and a like calculation of neutral oxygen vacancies was 0.8 eV off. All those tests but the oxygen vacancies' had VASP's energies for the supercells, and not our DFT code's. The cells weren't relaxed again in our DFT code, which would usually change the energies only slightly. A capture's relaxation and emission peak are more sensitive to that."}, "notes": ["Charges from +3 to −3 were calculated, in a supercell of 56 atoms whose images lie 10.3 Å apart. There, at one mean-value k-point, away from Γ, VASP relaxed 36 defect structures with PBEsol, and then, with r²SCAN, the best at each charge that the defect held. A relaxation stops, often at its first step in the second functional, once it is predicted to gain under 4 meV more in the first or 8 meV in the second, and that gain is counted. One that runs out of steps may have up to 50 meV left. The size correction (after Kumagai and Oba) uses a static permittivity of 16 to 21 by axis.", "O₂ is taken as no richer than at 1000 K and 1 bar, and all else is at 0 K.", "The remaining notes are on the crystal's structure and ground state.", "The gap in r²SCAN is typically 20 to 30% too narrow, by our tests."], "caution": "Some of these results are doubtful; see the notes after them.", "structure": {"cell": {"a": 3.875, "c": 30.299}, "sites": [["Y", "6c", 0, 0, 0.1203], ["Zn", "6c", 0, 0, 0.3037], ["P", "6c", 0, 0, 0.3877], ["O", "6c", 0, 0, 0.1945]], "relaxed_in": "r²SCAN", "starting_structure": "a calculated one from the Materials Project"}, "values": {"host_band_gap_eV": 2.04, "stable_charges": [2, 1, 0, -1, -2], "transition_levels": [{"charges": "+2/+1", "above_valence_band_eV": 0.03, "below_conduction_band_eV": 2.02}, {"charges": "+1/0", "above_valence_band_eV": 0.81, "below_conduction_band_eV": 1.23}, {"charges": "0/-1", "above_valence_band_eV": 1.46, "below_conduction_band_eV": 0.58}, {"charges": "-1/-2", "above_valence_band_eV": 1.8, "below_conduction_band_eV": 0.24}], "formation_energy_with_fermi_level_at_valence_band_top_eV": {"+3": 0.6, "+2": 0.39, "+1": 0.42, "0": 1.23, "-1": 2.69, "-2": 4.49, "-3": 6.64}, "formation_energy_with_fermi_level_in_mid_gap_eV": 1.23, "growth_for_these_energies": {"favours_the_defect": "most", "chemical_potentials_from_elements_at_0_K_eV": {"V": -0.9, "Zn": 0.0}, "in_equilibrium_with": ["solid Y₂O₃ from the Materials Project", "solid V₄P₃ from the Materials Project", "solid YP from the Materials Project", "solid YZn₁₂ from the Materials Project"]}, "unpaired_electrons": {"+2": 1, "+1": 2, "0": 3, "-1": 4, "-2": 5}, "capture_of_a_carrier": {"charge_before": 1, "captures": "electron", "zero_phonon_line_eV": 1.23, "relaxation_energy_eV": 0.28, "mean_phonon_energy_meV": 37, "huang_rhys_factor": null, "classical_barrier_to_nonradiative_capture_eV": null, "emission_peak_if_radiative_eV": 0.95, "emission_width_at_300_K_eV": 0.31}}, "ground_state": {"method": "r²SCAN", "program": "our DFT code", "energy_above_hull_meV_per_atom": 0, "magnetic_order": "none"}, "notes_on_the_results": {"notes": ["Aligned by the mean electrostatic potential, HSE06's valence-band top lies 0.29 eV below r²SCAN's, and its conduction-band bottom 0.18 eV above r²SCAN's, whose gap is 1.57 eV with the supercell's settings. Unless it is said below, a deep level stays put while those edges move, so its depth changes by that edge's shift.", "The formation energies and levels are from single points in our DFT code with r²SCAN, at the same k-point, on the structures that VASP relaxed: the perfect cell's and the defect's at charges of +3, +2, +1, 0, −1, −2 and −3. The elements' energies are our DFT code's too, as the chemical potentials are. The structures, the spins, the orbitals that decide which states count and the relaxation that follows a capture are VASP's. So are r²SCAN's own gap and band edges above.", "At a charge of +2, with one unpaired electron and 82% of the atoms' spin on one V, it has 4 P at 2.30 to 2.33 Å and 3 Zn at 2.88 Å, where Zn had 4 P at 2.36 to 2.54 Å and 3 Zn at 2.87 Å. At a charge of +1, with two unpaired electrons and 89% of the atoms' spin on one V, it has 4 P at 2.34 to 2.40 Å and 3 Zn at 2.87 to 2.90 Å, where Zn had 4 P at 2.36 to 2.54 Å and 3 Zn at 2.87 Å. At a charge of 0, with three unpaired electrons and 86% of the atoms' spin on one V, it has 4 P at 2.40 Å and 3 Zn at 2.82 Å, where Zn had 4 P at 2.36 to 2.54 Å and 3 Zn at 2.87 Å. At a charge of −1, with four unpaired electrons and 80% of the atoms' spin on one V, it has 4 P at 2.42 to 2.49 Å and 3 Zn at 2.74 to 2.78 Å, where Zn had 4 P at 2.36 to 2.54 Å and 3 Zn at 2.87 Å. At a charge of −2, with five unpaired electrons and 74% of the atoms' spin on one V, it has 4 P at 2.44 to 2.52 Å and 3 Zn at 2.72 Å, where Zn had 4 P at 2.36 to 2.54 Å and 3 Zn at 2.87 Å.", "At a charge of +1 the defect can capture an electron from the conduction-band bottom, which frees 1.23 eV. The atoms then move, by 1.4 amu^½ Å in mass-weighted distance, and give 0.28 eV to phonons, so the emission peaks at 0.95 eV. Of that relaxation, 0.13 eV is the correction for the cell's size, mostly for the ions' polarisation beyond it. The motion and its forces are only those within the cell. By the forces that set off that motion, the phonons' mean energy is 37 meV. That makes the band 0.24 eV wide at half its height in the cold, and 0.31 eV at 300 K. The classical barrier to capture and the Huang–Rhys factor are too sensitive to the small forces that were left on the initial structure to be given. Any error in HSE06's gap passes into these energies. Stiff modes rule the phonons' mean energy, so a Huang–Rhys factor made from it would be a lower bound. This isn't the light of a transition within V's own d or f shells, which wasn't calculated. In our tests in GaN, this method's emission peaks were 0.15 to 0.9 eV too low.", "Where V has a partly filled d or f shell, its levels are less sure, since r²SCAN misplaces such a shell. That near the valence-band top, and at so high a charge, (+2/+1) may not lie in the gap at all, given the error of the correction for the cell's size. That near the conduction-band bottom, and at so high a charge, (−1/−2) may not lie in the gap at all, given the error of the correction for the cell's size.", "At a charge of +3, where it isn't stable, the last carriers may be the band's own, which only so small a cell holds near the defect. The level (+2/+1) lies inside r²SCAN's own valence band, and would leave the gap if it moved with that edge to HSE06's. Only the nearest neighbours are listed, so longer bonds may be left out.", "The remaining notes are on the crystal's structure and ground state.", "Learned potentials relaxed some other structures of this formula and put them higher, and DFT didn't calculate them, so one may still be lower."]}, "run_times": {"this_property": ["Our DFT code, r²SCAN single point, 9 runs: from 6 s (8 atoms, 100 k-points) to 39 s (56 atoms, 1 k-point, spin-polarised, charged cell) on 4 vCPUs, summing to 3.5 min.", "Our DFT code, HSE06 single point with band energies (8 atoms, 100 k-points, bands at 2 k-points): 32 s on 16 vCPUs (AMD EPYC).", "Our DFT code, r²SCAN single point with band energies (8 atoms, 169 k-points, bands at 4 k-points): 7 s on 4 vCPUs (AMD EPYC).", "Our DFT code, r²SCAN DFPT Γ-point phonons, permittivity and Born charges with their ground state (8 atoms, 121 k-points, further k-points of its own for the field's response): 25 s on 16 vCPUs (AMD EPYC).", "pydefect, finite-size charge corrections, 41 runs: 2 to 3 s each on 4 vCPUs (AMD EPYC), summing to 1.9 min.", "Its runs, timed or not, include those on the perfect crystal, and any on an element, but not those behind its hull of competing phases."]}}